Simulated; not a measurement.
{"formula": "ZnCr2O4", "space_group": "Fd-3m", "property": "the optical frequencies, with the atoms that move in each", "method": {"name": "lattice dynamics at Γ, starting from the crystal as relaxed in revPBE+D3", "program": "our DFT code", "run_in": "revPBE+D3", "as_run": ["Our DFT code calculated the vibrations at Γ by perturbation theory in revPBE+D3, for the relaxed crystal, in its magnetic order and averaged over that order's domains."], "in_general": "The harmonic frequencies at the zone centre of the primitive cell are calculated in the ground state's own method and magnetic order, for a metal or an insulator. They leave out the longitudinal shift, anharmonicity and the rest of the zone, so they can't show that a crystal is stable. Against 15 or more crystals' measurements, r²SCAN's and HSE06's highest frequency was typically 2 or 3% off, more if soft. Our DFT code gives the force constants, or VASP the forces on displaced atoms, from which our own scripts take them. The scripts impose the crystal's symmetry and the acoustic sum rule, and find the modes."}, "notes": ["Our DFT code calculated the vibrations at Γ by perturbation theory in revPBE+D3, for the relaxed crystal, in its magnetic order and averaged over that order's domains."], "structure": {"origin_choice": 2, "cell": {"a": 8.34}, "sites": [["Zn", "8a", 0.125, 0.125, 0.125], ["Cr", "16d", 0.5, 0.5, 0.5], ["O", "32e", 0.2611, 0.2611, 0.2611]], "relaxed_in": "revPBE+D3", "starting_structure": "a measured one from the Crystallography Open Database"}, "values": {"lowest_optical_vibration_at_Γ_in_cm⁻¹": 166, "highest_vibration_at_Γ_without_the_longitudinal_shift_in_cm⁻¹": 665}, "notes_on_the_results": {"notes": ["Optical vibrations at Γ in cm⁻¹, each with the element that has the largest share of its kinetic energy: 166 (×3, 51% Zn), 178 (×3, 95% Zn), 198 (×3, 79% Cr), 281 (×2, 96% Cr), 339 (×3, 68% Cr), 402 (91% Cr), 416 (×3, 100% O), 433 (×2, 100% O), 441 (×3, 79% O), 468 (×2, 96% O), 470 (×3, 66% O), 491 (×3, 97% O), 582 (×3, 98% O), 594 (×3, 79% O), 640 (91% O), 665 (100% O). In a polar crystal these are the transverse frequencies.", "Each element's frequency in cm⁻¹, if one of its atoms moved in every primitive cell, all in step, with the other atoms held, as a root mean square over sites and directions: Zn 206, Cr 326 and O 486. The root mean square of all the frequencies at Γ, with the three acoustic ones as zero, is 414 cm⁻¹."]}, "run_times": {"this_calculation": ["Our DFT code, revPBE+D3 DFPT Γ-point phonons with their ground state (28 atoms, 64 k-points, spin-polarised): 13 min on 16 vCPUs (Intel Xeon)."]}}